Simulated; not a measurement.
{"formula": "Bi2OF4", "space_group": "C2/c", "property": "electric field gradients and quadrupole couplings", "method": {"name": "r²SCAN", "program": "dft", "known_error": "In our tests on 74 crystals, 83 quadrupole couplings of various elements lay typically 10% from the measured ones, and within 25% four times in five, though small ones can be far off."}, "notes": ["The gradients are for atoms at rest. Vzz is the tensor's principal value of largest size. A coupling is the size of eQVzz/h, for the isotope's tabulated quadrupole moment Q (Stone, IAEA, INDC(NDS)-0833, 2021, and for Bi arXiv:2503.19488). A site's number counts its element's sites in the structure's order. The gradients are calculated with harder PAW data than usual, which can change the gradients at elements other than Bi by about a tenth.", "Spin–orbit coupling is left out, which can move the gradients at and beside Bi. In our tests it moved some heavy elements' by next to nothing, and Bi's in Bi₂Se₃ by over half.", "The remaining notes are on the crystal's structure and ground state.", "With spin–orbit coupling a gap in r²SCAN is usually too narrow, so it needn't be nearer the real one than the gap without."], "caution": "Some of these results are doubtful; see the notes after them.", "structure": {"cell": {"a": 13.236, "b": 5.98, "c": 5.488, "beta": 115.07}, "sites": [["Bi", "8f", 0.1086, 0.2186, 0.1437], ["O", "4e", 0, 0.9817, 0.25], ["F", "8f", 0.0765, 0.3597, 0.5109], ["F", "8f", 0.2246, -0.013, 1.0075]], "relaxed_in": "r²SCAN", "starting_structure": "a calculated one from the Materials Project"}, "values": {"sites": {"Bi": {"Vzz_1e21_V_per_m2": -34.8, "asymmetry": 0.61, "Vzz_axis": "towards a neighbouring O", "isotope": "209Bi", "quadrupole_coupling_size_MHz": 355, "highest_NQR_line_MHz": 57.3}, "O": {"Vzz_1e21_V_per_m2": -1.55, "asymmetry": 0.71, "isotope": "17O", "quadrupole_coupling_size_MHz": 0.959, "highest_NQR_line_MHz": 0.266}, "F1": {"Vzz_1e21_V_per_m2": -4.4, "asymmetry": 0.25}, "F2": {"Vzz_1e21_V_per_m2": -4.23, "asymmetry": 0.94}}}, "ground_state": {"method": "r²SCAN", "program": "dft", "energy_above_hull_meV_per_atom": 0, "magnetic_order": "none"}, "notes_on_the_results": {"notes": ["By Löwdin's projections, Bi's p orbital along the axis of Vzz holds 0.53 electrons, and the two across it 0.43 each on average. These counts move charge from anions to cations, so they compare only between sites with like neighbours, and to about 0.03 electron. In our tests an imbalance of under 0.2 electron followed the gradient poorly.", "Where the asymmetry is near 1, Vzz's sign and axis say little.", "The remaining notes are on the crystal's structure and ground state.", "The crystal's relaxation moved far from the starting structure.", "Without spin–orbit coupling, a wide gap in r²SCAN of an oxide of Bi is typically within about 10% of the measured edge of absorption."]}, "run_times": {"this_property": ["r²SCAN single point with electric field gradients (14 atoms, 200 k-points, 800 eV cutoff): 49 s on 4 vCPUs (AMD EPYC).", "r²SCAN single point (14 atoms, 200 k-points): 19 s on 4 vCPUs (AMD EPYC).", "Together these used 4.5 vCPU-minutes."]}}